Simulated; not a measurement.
{"material": "amorphous SiO₂/largely crystalline HfO₂ with an oxide layer of 75% Ag and 25% B", "family": "dipole layers between amorphous silica and largely crystalline hafnia", "design": {"dopant": "B", "codopant": "Ag", "share": 75}, "added_cations_1e14_per_cm2": {"Ag": 5.44, "B": 1.81}, "method": "Learned potentials made this structure. NEP89 quenched the two films, and PET-MAD relaxed them, and then, with every mass set to 25 u, melted the middle of the stack at 5000 K, held it at 3200 K for 4.5 ps, cooled it to 1400 K in 9 ps and then to 100 K, and relaxed it. r²SCAN at 500 eV (PAW, Γ point, dipole correction) then relaxed it for up to 12 steps, towards 0.12 eV/Å. Atoms tagged 0 stayed where the potentials put them, and those tagged 2 moved as one body. The undoped stacks' and crystalline oxides' values were calculated beforehand in the DFT code, with the same PAW files. A threshold shift is the vacuum step of a blank, which is the same stack with a layer of HfO₂, less this stack's.", "check_against_measurements": "This method missed its check: for six elements, differences between mean shifts were 0.32 V off, where 0.25 was allowed and predicting no change gives 0.44. That supports a large change's direction, and not its size. The other quantities are unchecked. No measured shift was compared for Ag. No measured shift was compared for B.", "limits": "There is no silicon channel, gate metal or fixed charge, and the layer was put at the interface by hand. The potentials have no explicit long-range electrostatics. PET-MAD's energies favour large dipoles more than r²SCAN's do, so it probably exaggerates differences between layers. The slab's free faces can set its gap. The melt's height is fixed by an assumed volume for each oxide, which the added thickness mostly repeats.", "note": "This is one small glass. Its step scatters from glass to glass by 0.6 to 1.2 V, depending on the layer, so only the mean of many is a prediction. A state's shares are as the DFT code divides it among the atoms, and another division would give other shares.", "zero_of_the_shifts": "The blank only adds HfO₂ to HfO₂, which should shift nothing, yet its vacuum step lies 0.26 ± 0.05 V from that of the stack with no layer, for an unknown cause. So the zero of these shifts is unsure by about that much, and those from the blank were mostly more negative than the measured ones.", "threshold_shift_of_all_cells_V": {"mean": -0.777, "standard_error": 0.094, "cells": 124, "mean_from_the_stack_with_no_layer": -0.51}, "r2SCAN": {"vacuum_step_hafnia_less_silica_eV": -0.774, "slab_gap_eV": 2.373, "highest_filled_state_shares": {"Si": 0.0, "O": 0.42, "Hf": 0.02, "Ag": 0.55, "B": 0.01}, "lowest_empty_state_shares": {"Si": 0.0, "O": 0.36, "Hf": 0.07, "Ag": 0.56, "B": 0.0}, "threshold_shift_V": -1.079, "largest_force_left_eV_per_angstrom": 0.167, "dopants": {"Ag": {"effective_coordination_number": 2.93, "oxygen_bond_angstrom": 2.288, "share_of_its_oxygens_on_Si": 0.21, "share_of_its_oxygens_on_Hf": 0.79}, "B": {"effective_coordination_number": 3.44, "oxygen_bond_angstrom": 1.429, "share_of_its_oxygens_on_Si": 0.17, "share_of_its_oxygens_on_Hf": 0.67}}, "Si_O_Si_bridges": 44, "oxygens_on_one_Si": 8, "O_O_bonds": 0}, "structure_from_the_learned_potentials": {"cell_angstrom": [10.5, 10.5, 29.0], "elements": "Si Si Si O O O O O Si O O O O O O O O O Si O Si O O O Si O O O O O Si O Si O O Si Si O Si Si Si O O O Si O O O Si O O Si O Si Si O O O O O O O O Si O O O Si Si O Si Si Hf O O Hf Hf O Hf O O O O O O Hf O Hf O Hf Hf O O Hf Hf O O O O Hf O O Hf O O O O Hf Hf Hf O Hf O O O O O Hf O O O O O Hf O Hf Hf O Hf O O O Hf O Hf O O O O O Hf O O O Ag Ag Ag Ag O O O O Ag O O B B Ag", "tags": "10100011001001011011010010101011010110001111011001101101000110010101100012212221222112122222121212221112112111221111212111212122111122222121112111111111111111", "positions_angstrom": [[5.234, 9.377, 10.926], [5.356, 6.507, 6.105], [5.485, 1.637, 9.454], [4.18, 5.397, 5.944], [1.628, 4.806, 5.872], [1.114, 8.47, 8.039], [4.759, 2.586, 10.559], [4.841, 4.188, 12.746], [8.049, 5.33, 6.317], [6.78, 2.412, 8.77], [7.222, 10.423, 14.767], [6.089, 2.103, 6.253], [2.906, 4.525, 8.168], [5.991, 2.243, 14.192], [0.042, 10.028, 6.24], [6.736, 4.168, 10.954], [7.94, 6.164, 12.149], [6.75, 5.894, 5.511], [3.212, 5.532, 9.387], [6.072, 9.048, 12.25], [1.043, 8.726, 6.447], [5.557, 8.104, 9.955], [2.514, 9.02, 5.887], [9.442, 9.755, 8.573], [0.253, 1.992, 9.641], [4.476, 9.098, 7.791], [3.601, 9.371, 11.089], [7.927, 3.803, 6.825], [2.007, 0.177, 12.657], [8.487, 1.21, 7.022], [8.148, 4.807, 11.299], [1.426, 1.257, 10.484], [0.017, 8.71, 9.197], [0.273, 5.302, 12.148], [3.513, 2.834, 6.231], [1.382, 1.588, 12.078], [8.988, 1.991, 11.856], [0.571, 7.324, 5.786], [4.574, 1.642, 6.604], [4.758, 7.742, 8.625], [5.075, 3.592, 14.253], [9.277, 1.659, 10.279], [5.761, 0.236, 10.214], [5.823, 4.639, 15.278], [0.358, 5.767, 6.225], [0.517, 3.559, 9.947], [0.904, 9.135, 10.532], [5.62, 6.753, 7.687], [9.351, 6.058, 8.751], [1.889, 3.153, 12.144], [8.86, 5.033, 9.868], [4.083, 9.208, 6.21], [4.556, 5.181, 10.209], [1.17, 4.341, 11.225], [9.804, 0.37, 7.444], [9.693, 7.395, 9.597], [4.896, 7.964, 5.486], [0.142, 5.61, 7.846], [4.504, 1.344, 8.209], [7.712, 1.198, 12.442], [10.351, 1.507, 12.615], [0.369, 1.413, 8.149], [4.37, 0.25, 5.786], [5.175, 4.032, 11.162], [9.456, 5.36, 5.49], [2.105, 5.452, 10.535], [3.315, 7.041, 8.791], [2.093, 9.29, 11.666], [7.366, 1.366, 14.045], [8.207, 6.273, 7.637], [3.06, 4.377, 6.545], [7.349, 2.369, 7.233], [7.499, 7.896, 13.01], [9.846, 5.263, 23.458], [6.35, 8.07, 23.514], [7.84, 8.08, 19.309], [1.1, 9.221, 23.082], [9.848, 0.013, 23.459], [8.097, 3.97, 23.087], [3.673, 9.09, 18.531], [1.098, 7.751, 21.692], [1.097, 5.226, 21.5], [2.847, 5.263, 23.454], [8.878, 3.585, 12.078], [9.926, 1.491, 19.899], [2.848, 1.387, 21.984], [9.814, 9.724, 16.08], [8.1, 9.22, 23.087], [6.345, 2.82, 23.514], [6.347, 1.384, 21.989], [1.098, 3.971, 23.082], [8.096, 2.499, 21.7], [10.199, 4.12, 19.36], [2.849, 6.637, 21.984], [8.34, 4.874, 19.365], [4.606, 10.476, 21.501], [0.187, 6.247, 14.996], [2.849, 8.073, 23.509], [4.604, 5.227, 21.502], [4.598, 3.971, 23.084], [6.226, 0.324, 17.716], [2.802, 6.693, 19.832], [1.151, 5.559, 19.191], [8.099, 7.75, 21.698], [8.001, 5.563, 17.544], [5.007, 6.642, 17.463], [8.097, 5.224, 21.504], [10.139, 2.295, 15.983], [0.286, 6.952, 13.206], [6.64, 6.28, 16.367], [4.601, 7.751, 21.696], [9.846, 1.385, 21.987], [6.544, 6.483, 19.817], [0.941, 1.598, 17.475], [8.682, 9.793, 18.771], [7.511, 3.222, 18.876], [8.097, 10.474, 21.504], [8.064, 1.299, 19.122], [6.348, 5.261, 23.461], [0.925, 6.045, 17.249], [1.348, 2.396, 14.843], [1.855, 8.09, 12.73], [1.096, 10.476, 21.5], [7.871, 9.987, 16.628], [9.851, 8.072, 23.51], [4.595, 7.437, 19.227], [4.602, 9.221, 23.085], [1.096, 2.5, 21.693], [1.242, 2.351, 19.252], [2.936, 1.275, 19.76], [6.262, 1.317, 20.003], [10.198, 4.184, 16.246], [6.35, 6.634, 21.988], [4.599, 2.501, 21.695], [9.847, 6.636, 21.986], [6.349, 0.011, 23.463], [2.85, 0.013, 23.453], [5.992, 8.939, 19.694], [2.846, 2.823, 23.508], [8.602, 1.408, 17.169], [4.85, 0.127, 19.242], [7.377, 8.095, 17.335], [9.848, 2.822, 23.511], [9.582, 6.786, 19.758], [1.987, 10.145, 17.552], [0.326, 9.348, 19.643], [0.219, 8.011, 16.796], [3.445, 5.62, 16.556], [1.921, 4.646, 15.472], [8.614, 2.18, 14.663], [9.404, 8.342, 13.088], [3.62, 3.152, 14.818], [6.785, 3.036, 16.728], [2.237, 4.012, 18.854], [6.999, 7.335, 14.758], [2.27, 3.372, 15.021], [0.607, 5.241, 15.969], [0.6, 10.114, 14.435]]}, "structure_after_r2SCAN": {"cell_angstrom": [10.5, 10.5, 29.0], "elements": "Si Si Si O O O O O Si O O O O O O O O O Si O Si O O O Si O O O O O Si O Si O O Si Si O Si Si Si O O O Si O O O Si O O Si O Si Si O O O O O O O O Si O O O Si Si O Si Si Hf O O Hf Hf O Hf O O O O O O Hf O Hf O Hf Hf O O Hf Hf O O O O Hf O O Hf O O O O Hf Hf Hf O Hf O O O O O Hf O O O O O Hf O Hf Hf O Hf O O O Hf O Hf O O O O O Hf O O O Ag Ag Ag Ag O O O O Ag O O B B Ag", "tags": "10100011001001011011010010101011010110001111011001101101000110010101100012212221222112122222121212221112112111221111212111212122111122222121112111111111111111", "positions_angstrom": [[5.134, 9.378, 10.932], [5.356, 6.507, 6.105], [5.483, 1.66, 9.464], [4.18, 5.397, 5.944], [1.628, 4.806, 5.872], [1.114, 8.47, 8.039], [4.949, 2.686, 10.601], [4.645, 4.233, 12.735], [8.049, 5.33, 6.317], [6.78, 2.412, 8.77], [7.034, 10.355, 14.543], [6.089, 2.103, 6.253], [2.906, 4.525, 8.168], [5.772, 2.191, 14.027], [0.042, 10.028, 6.24], [6.724, 4.622, 11.318], [8.403, 6.351, 12.239], [6.75, 5.894, 5.511], [3.252, 5.524, 9.38], [5.986, 9.073, 12.244], [1.043, 8.726, 6.447], [5.524, 8.122, 9.964], [2.514, 9.02, 5.887], [9.442, 9.755, 8.573], [0.245, 2.003, 9.632], [4.476, 9.098, 7.791], [3.513, 9.303, 11.142], [7.927, 3.803, 6.825], [1.907, 0.121, 12.686], [8.487, 1.21, 7.022], [8.279, 4.936, 11.395], [1.359, 1.224, 10.505], [0.017, 8.71, 9.197], [0.282, 5.264, 12.057], [3.513, 2.834, 6.231], [1.282, 1.525, 12.105], [8.915, 2.003, 11.8], [0.571, 7.324, 5.786], [4.574, 1.642, 6.604], [4.758, 7.742, 8.625], [4.871, 3.545, 14.204], [9.243, 1.725, 10.223], [5.637, 0.246, 10.228], [5.63, 4.503, 15.316], [0.358, 5.767, 6.225], [0.567, 3.562, 9.901], [0.85, 9.143, 10.536], [5.62, 6.753, 7.687], [9.351, 6.058, 8.751], [1.821, 3.077, 12.167], [8.829, 5.05, 9.879], [4.083, 9.208, 6.21], [4.65, 5.205, 10.113], [1.215, 4.29, 11.214], [9.804, 0.37, 7.444], [9.694, 7.393, 9.589], [4.896, 7.964, 5.486], [0.142, 5.61, 7.846], [4.504, 1.344, 8.209], [7.574, 1.25, 12.287], [10.23, 1.433, 12.576], [0.369, 1.413, 8.149], [4.37, 0.25, 5.786], [5.216, 4.166, 11.212], [9.456, 5.36, 5.49], [2.234, 5.354, 10.588], [3.315, 7.041, 8.791], [1.997, 9.23, 11.714], [7.165, 1.344, 13.882], [8.207, 6.273, 7.637], [3.06, 4.377, 6.545], [7.349, 2.369, 7.233], [7.452, 8.043, 13.06], [9.628, 5.305, 23.344], [6.132, 8.112, 23.4], [7.581, 7.938, 18.965], [0.882, 9.263, 22.969], [9.63, 0.055, 23.346], [7.879, 4.013, 22.974], [3.405, 9.104, 18.431], [0.88, 7.794, 21.578], [0.878, 5.269, 21.386], [2.629, 5.306, 23.34], [8.86, 3.588, 12.076], [9.723, 1.495, 19.789], [2.63, 1.43, 21.87], [9.522, 9.711, 16.044], [7.882, 9.262, 22.973], [6.127, 2.863, 23.401], [6.129, 1.426, 21.875], [0.879, 4.013, 22.968], [7.878, 2.542, 21.587], [9.979, 4.119, 19.298], [2.631, 6.68, 21.87], [8.133, 4.861, 19.317], [4.388, 10.519, 21.388], [-0.013, 6.205, 14.866], [2.631, 8.116, 23.396], [4.385, 5.27, 21.388], [4.38, 4.013, 22.971], [5.856, 0.426, 17.487], [2.554, 6.714, 19.722], [0.904, 5.602, 19.104], [7.881, 7.792, 21.584], [7.778, 5.904, 17.646], [4.781, 6.625, 17.366], [7.879, 5.266, 21.39], [9.89, 2.298, 15.905], [-0.015, 6.921, 13.091], [6.4, 6.247, 16.279], [4.382, 7.794, 21.582], [9.628, 1.427, 21.873], [6.273, 6.509, 19.739], [0.694, 1.623, 17.385], [8.301, 9.767, 18.645], [7.31, 3.258, 18.723], [7.879, 10.517, 21.391], [7.878, 1.306, 19.051], [6.129, 5.304, 23.347], [0.67, 6.033, 17.14], [1.125, 2.357, 14.776], [1.645, 8.012, 12.716], [0.878, 10.519, 21.386], [7.59, 10.068, 16.494], [9.633, 8.115, 23.396], [4.349, 7.46, 19.126], [4.384, 9.263, 22.971], [0.878, 2.542, 21.579], [1.037, 2.387, 19.148], [2.716, 1.314, 19.646], [6.049, 1.317, 19.867], [9.916, 4.195, 16.146], [6.131, 6.677, 21.874], [4.38, 2.544, 21.581], [9.629, 6.678, 21.872], [6.13, 0.053, 23.349], [2.631, 0.056, 23.339], [5.76, 8.942, 19.462], [2.628, 2.866, 23.394], [8.361, 1.423, 17.097], [4.609, 0.138, 19.116], [6.989, 8.192, 17.031], [9.63, 2.865, 23.398], [9.404, 6.784, 19.657], [1.717, 10.133, 17.423], [0.02, 9.389, 19.521], [-0.049, 7.991, 16.706], [3.194, 5.566, 16.553], [1.694, 4.593, 15.435], [8.399, 2.116, 14.564], [9.307, 8.564, 13.256], [3.406, 3.109, 14.754], [5.971, 2.705, 16.874], [2.002, 4.056, 18.733], [6.776, 7.126, 14.577], [2.047, 3.333, 14.962], [0.374, 5.222, 15.879], [0.442, 10.051, 14.474]]}, "run_times": ["melt and quench of 2 cells with the learned potential PET-MAD, 64 runs (158 atoms): 3,214 to 6,331 s each on 4 vCPUs (AMD EPYC, Intel Xeon).", "r²SCAN relaxation, 126 runs (158 atoms): 135 to 856 s each on 16 vCPUs (AMD EPYC, Intel Xeon).", "HSE06 single point, 4 runs (158 atoms): 378 to 540 s each on 16 vCPUs (AMD EPYC)."]}